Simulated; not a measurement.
{"series": "on α-cristobalite SiO₂(101) with 4.9 single silanols per nm²: first GeL₄ binds at O–H and loses L as HL; and in this step Te(SiMe₃)₂ binds to the grafted group, whose L leaves with one SiMe₃", "what_changes": "the ligand L", "about": "These values are gathered from the members' own records, and the series may have further members that aren't given here. A pair of members is compared in the methods that have both. The methods disagree on it if two put it in opposite orders, each by more than any stated margin, and it's otherwise too close to tell if one is within that margin. Signs are counted likewise. A percentage is null where the mean size is within the margin. Agreement between methods doesn't show that they're right.", "quantities": [{"quantity": "the barrier from the lowest earlier minimum on the surface to the saddle, in eV", "methods_and_checks": ["Plane-wave PAW DFT on slabs in VASP 6.6.1, with no zero-point terms. A learned potential proposed the structures, r²SCAN+rVV10 converged them, and any other method is a single point on those. This sort of step hasn't been checked against measurements. Where 17 of our saddles' energies from the gas were set against experiments, mostly for small molecules on silicon and metals, r²SCAN+rVV10 was off by 0.38 eV on average (70% of their mean size), and too low in 16. On the same structures the error was 0.30 eV (55%) in rev-vdW-DF2, 0.28 eV (51%) in RPBE. These checks, and any counts of repeated searches, are from calculations in our DFT code, another code. On our DFT code's structures for 81 cases, VASP's barriers and energies differed from that code's by a mean 0.016 eV in r²SCAN+rVV10 (1.4% of their mean size), by 0.009 eV or less in HSE06-D3(BJ) and RPBE (under 1%), and by 0.031 eV in rev-vdW-DF2 (3%). In the 38 quickest of 64 cases that were repeated whole, r²SCAN+rVV10's values differed by a median 0.013 eV (1%). But three of those searches ended with another path or site, and had values up to fourfold, or 1.5 eV, apart. RPBE has no dispersion term, so can put a state that dispersion binds, as it does a large adsorbed molecule, far too high. The methods' agreement is therefore also counted without it. A value “on a cluster” is a hybrid's on the slab, corrected to the named method on a cluster that is cut from it, and so isn't independent of that hybrid's."], "members": [{"member": "Cl", "r²SCAN+rVV10": 0.79, "HSE06-D3(BJ)": 0.8, "rev-vdW-DF2": 0.66, "RPBE": 0.99, "ωB97M-V on a cluster": 0.85}, {"member": "OEt", "r²SCAN+rVV10": 1.34, "HSE06-D3(BJ)": 1.55, "rev-vdW-DF2": 1.19, "RPBE": 1.58, "ωB97M-V on a cluster": 1.57}, {"member": "OMe", "note": "Its own record lists a doubt.", "r²SCAN+rVV10": 0.83, "HSE06-D3(BJ)": 1.11, "rev-vdW-DF2": 0.78, "RPBE": 1.44, "ωB97M-V on a cluster": 1.11}], "agreement": {"margin": 0.03, "all methods but RPBE and ωB97M-V on a cluster": {"on_each_member's_sign": {"agree": 3, "disagree": 0}, "on_each_pair's_order": {"agree": 3, "disagree": 0}}, "all methods": {"on_each_member's_sign": {"agree": 3, "disagree": 0}, "on_each_pair's_order": {"agree": 3, "disagree": 0}}, "HSE06-D3(BJ) against r²SCAN+rVV10": {"on_each_member's_sign": {"agree": 3, "disagree": 0}, "on_each_pair's_order": {"agree": 3, "disagree": 0}, "mean_difference": 0.167, "mean_absolute_difference_as_percent_of_the_mean_size": 16.9, "mean_absolute_difference_in_changes_between_members_as_percent_of_their_mean_size": 49.1}, "rev-vdW-DF2 against r²SCAN+rVV10": {"on_each_member's_sign": {"agree": 3, "disagree": 0}, "on_each_pair's_order": {"agree": 3, "disagree": 0}, "mean_difference": -0.11, "mean_absolute_difference_as_percent_of_the_mean_size": 11.1, "mean_absolute_difference_in_changes_between_members_as_percent_of_their_mean_size": 18.2}, "RPBE against r²SCAN+rVV10": {"on_each_member's_sign": {"agree": 3, "disagree": 0}, "on_each_pair's_order": {"agree": 3, "disagree": 0}, "mean_difference": 0.35, "mean_absolute_difference_as_percent_of_the_mean_size": 35.5, "mean_absolute_difference_in_changes_between_members_as_percent_of_their_mean_size": 74.5}, "ωB97M-V on a cluster against r²SCAN+rVV10": {"on_each_member's_sign": {"agree": 3, "disagree": 0}, "on_each_pair's_order": {"agree": 3, "disagree": 0}, "mean_difference": 0.19, "mean_absolute_difference_as_percent_of_the_mean_size": 19.3, "mean_absolute_difference_in_changes_between_members_as_percent_of_their_mean_size": 40.0}}}, {"quantity": "the largest rise on the whole way from the reactants to the products, any desorption included, in eV", "methods_and_checks": ["Plane-wave PAW DFT on slabs in VASP 6.6.1, with no zero-point terms. A learned potential proposed the structures, r²SCAN+rVV10 converged them, and any other method is a single point on those. This sort of step hasn't been checked against measurements. Where 17 of our saddles' energies from the gas were set against experiments, mostly for small molecules on silicon and metals, r²SCAN+rVV10 was off by 0.38 eV on average (70% of their mean size), and too low in 16. On the same structures the error was 0.30 eV (55%) in rev-vdW-DF2, 0.28 eV (51%) in RPBE. These checks, and any counts of repeated searches, are from calculations in our DFT code, another code. On our DFT code's structures for 81 cases, VASP's barriers and energies differed from that code's by a mean 0.016 eV in r²SCAN+rVV10 (1.4% of their mean size), by 0.009 eV or less in HSE06-D3(BJ) and RPBE (under 1%), and by 0.031 eV in rev-vdW-DF2 (3%). In the 38 quickest of 64 cases that were repeated whole, r²SCAN+rVV10's values differed by a median 0.013 eV (1%). But three of those searches ended with another path or site, and had values up to fourfold, or 1.5 eV, apart. RPBE has no dispersion term, so can put a state that dispersion binds, as it does a large adsorbed molecule, far too high. The methods' agreement is therefore also counted without it. A value “on a cluster” is a hybrid's on the slab, corrected to the named method on a cluster that is cut from it, and so isn't independent of that hybrid's."], "members": [{"member": "Cl", "r²SCAN+rVV10": 0.79, "HSE06-D3(BJ)": 0.8, "rev-vdW-DF2": 0.66, "RPBE": 1.41, "ωB97M-V on a cluster": 0.85}, {"member": "OEt", "r²SCAN+rVV10": 1.34, "HSE06-D3(BJ)": 1.55, "rev-vdW-DF2": 1.19, "RPBE": 2.12, "ωB97M-V on a cluster": 1.57}, {"member": "OMe", "note": "Its own record lists a doubt.", "r²SCAN+rVV10": 0.83, "HSE06-D3(BJ)": 1.11, "rev-vdW-DF2": 0.78, "RPBE": 1.95, "ωB97M-V on a cluster": 1.11}], "agreement": {"margin": 0.03, "all methods but RPBE and ωB97M-V on a cluster": {"on_each_member's_sign": {"agree": 3, "disagree": 0}, "on_each_pair's_order": {"agree": 3, "disagree": 0}}, "all methods": {"on_each_member's_sign": {"agree": 3, "disagree": 0}, "on_each_pair's_order": {"agree": 3, "disagree": 0}}, "HSE06-D3(BJ) against r²SCAN+rVV10": {"on_each_member's_sign": {"agree": 3, "disagree": 0}, "on_each_pair's_order": {"agree": 3, "disagree": 0}, "mean_difference": 0.167, "mean_absolute_difference_as_percent_of_the_mean_size": 16.9, "mean_absolute_difference_in_changes_between_members_as_percent_of_their_mean_size": 49.1}, "rev-vdW-DF2 against r²SCAN+rVV10": {"on_each_member's_sign": {"agree": 3, "disagree": 0}, "on_each_pair's_order": {"agree": 3, "disagree": 0}, "mean_difference": -0.11, "mean_absolute_difference_as_percent_of_the_mean_size": 11.1, "mean_absolute_difference_in_changes_between_members_as_percent_of_their_mean_size": 18.2}, "RPBE against r²SCAN+rVV10": {"on_each_member's_sign": {"agree": 3, "disagree": 0}, "on_each_pair's_order": {"agree": 3, "disagree": 0}, "mean_difference": 0.84, "mean_absolute_difference_as_percent_of_the_mean_size": 85.1, "mean_absolute_difference_in_changes_between_members_as_percent_of_their_mean_size": 90.9}, "ωB97M-V on a cluster against r²SCAN+rVV10": {"on_each_member's_sign": {"agree": 3, "disagree": 0}, "on_each_pair's_order": {"agree": 3, "disagree": 0}, "mean_difference": 0.19, "mean_absolute_difference_as_percent_of_the_mean_size": 19.3, "mean_absolute_difference_in_changes_between_members_as_percent_of_their_mean_size": 40.0}}}, {"quantity": "the saddle's energy from the gas, in eV", "methods_and_checks": ["Plane-wave PAW DFT on slabs in VASP 6.6.1, with no zero-point terms. A learned potential proposed the structures, r²SCAN+rVV10 converged them, and any other method is a single point on those. This sort of step hasn't been checked against measurements. Where 17 of our saddles' energies from the gas were set against experiments, mostly for small molecules on silicon and metals, r²SCAN+rVV10 was off by 0.38 eV on average (70% of their mean size), and too low in 16. On the same structures the error was 0.30 eV (55%) in rev-vdW-DF2, 0.28 eV (51%) in RPBE. These checks, and any counts of repeated searches, are from calculations in our DFT code, another code. On our DFT code's structures for 81 cases, VASP's barriers and energies differed from that code's by a mean 0.016 eV in r²SCAN+rVV10 (1.4% of their mean size), by 0.009 eV or less in HSE06-D3(BJ) and RPBE (under 1%), and by 0.031 eV in rev-vdW-DF2 (3%). In the 38 quickest of 64 cases that were repeated whole, r²SCAN+rVV10's values differed by a median 0.013 eV (1%). But three of those searches ended with another path or site, and had values up to fourfold, or 1.5 eV, apart. RPBE has no dispersion term, so can put a state that dispersion binds, as it does a large adsorbed molecule, far too high. The methods' agreement is therefore also counted without it. A value “on a cluster” is a hybrid's on the slab, corrected to the named method on a cluster that is cut from it, and so isn't independent of that hybrid's."], "members": [{"member": "Cl", "r²SCAN+rVV10": -0.09, "HSE06-D3(BJ)": -0.23, "rev-vdW-DF2": -0.18, "RPBE": 1.41, "ωB97M-V on a cluster": -0.15}, {"member": "OEt", "r²SCAN+rVV10": 0.66, "HSE06-D3(BJ)": 0.76, "rev-vdW-DF2": 0.56, "RPBE": 2.12, "ωB97M-V on a cluster": 0.8}, {"member": "OMe", "note": "Its own record lists a doubt.", "r²SCAN+rVV10": 0.01, "HSE06-D3(BJ)": 0.12, "rev-vdW-DF2": 0.02, "RPBE": 1.95, "ωB97M-V on a cluster": 0.14}], "agreement": {"margin": 0.03, "all methods but RPBE and ωB97M-V on a cluster": {"on_each_member's_sign": {"agree": 2, "disagree": 0, "too_close_to_tell": 1}, "on_each_pair's_order": {"agree": 3, "disagree": 0}}, "all methods": {"on_each_member's_sign": {"agree": 1, "disagree": 1, "too_close_to_tell": 1}, "on_each_pair's_order": {"agree": 3, "disagree": 0}}, "HSE06-D3(BJ) against r²SCAN+rVV10": {"on_each_member's_sign": {"agree": 2, "disagree": 0, "too_close_to_tell": 1}, "on_each_pair's_order": {"agree": 3, "disagree": 0}, "mean_difference": 0.0233, "mean_absolute_difference_as_percent_of_the_mean_size": 46.1, "mean_absolute_difference_in_changes_between_members_as_percent_of_their_mean_size": 33.3}, "rev-vdW-DF2 against r²SCAN+rVV10": {"on_each_member's_sign": {"agree": 2, "disagree": 0, "too_close_to_tell": 1}, "on_each_pair's_order": {"agree": 3, "disagree": 0}, "mean_difference": -0.06, "mean_absolute_difference_as_percent_of_the_mean_size": 26.3, "mean_absolute_difference_in_changes_between_members_as_percent_of_their_mean_size": 14.7}, "RPBE against r²SCAN+rVV10": {"on_each_member's_sign": {"agree": 1, "disagree": 1, "too_close_to_tell": 1}, "on_each_pair's_order": {"agree": 3, "disagree": 0}, "mean_difference": 1.63, "mean_absolute_difference_as_percent_of_the_mean_size": 644.7, "mean_absolute_difference_in_changes_between_members_as_percent_of_their_mean_size": 64.0}, "ωB97M-V on a cluster against r²SCAN+rVV10": {"on_each_member's_sign": {"agree": 2, "disagree": 0, "too_close_to_tell": 1}, "on_each_pair's_order": {"agree": 3, "disagree": 0}, "mean_difference": 0.07, "mean_absolute_difference_as_percent_of_the_mean_size": 43.4, "mean_absolute_difference_in_changes_between_members_as_percent_of_their_mean_size": 26.7}}}, {"quantity": "the adsorption energy, in eV", "methods_and_checks": ["Plane-wave PAW DFT on slabs in VASP 6.6.1, with no zero-point terms. A learned potential proposed the structures, r²SCAN+rVV10 converged them, and any other method is a single point on those. This sort of step hasn't been checked against measurements. Where 17 of our saddles' energies from the gas were set against experiments, mostly for small molecules on silicon and metals, r²SCAN+rVV10 was off by 0.38 eV on average (70% of their mean size), and too low in 16. On the same structures the error was 0.30 eV (55%) in rev-vdW-DF2, 0.28 eV (51%) in RPBE. These checks, and any counts of repeated searches, are from calculations in our DFT code, another code. On our DFT code's structures for 81 cases, VASP's barriers and energies differed from that code's by a mean 0.016 eV in r²SCAN+rVV10 (1.4% of their mean size), by 0.009 eV or less in HSE06-D3(BJ) and RPBE (under 1%), and by 0.031 eV in rev-vdW-DF2 (3%). In the 38 quickest of 64 cases that were repeated whole, r²SCAN+rVV10's values differed by a median 0.013 eV (1%). But three of those searches ended with another path or site, and had values up to fourfold, or 1.5 eV, apart. RPBE has no dispersion term, so can put a state that dispersion binds, as it does a large adsorbed molecule, far too high. The methods' agreement is therefore also counted without it. A value “on a cluster” is a hybrid's on the slab, corrected to the named method on a cluster that is cut from it, and so isn't independent of that hybrid's."], "members": [{"member": "Cl", "r²SCAN+rVV10": -0.88, "HSE06-D3(BJ)": -1.03, "rev-vdW-DF2": -0.85, "RPBE": 0.42, "ωB97M-V on a cluster": -1.0}, {"member": "OEt", "r²SCAN+rVV10": -0.69, "HSE06-D3(BJ)": -0.79, "rev-vdW-DF2": -0.63, "RPBE": 0.54, "ωB97M-V on a cluster": -0.77}, {"member": "OMe", "note": "Its own record lists a doubt.", "r²SCAN+rVV10": -0.82, "HSE06-D3(BJ)": -0.99, "rev-vdW-DF2": -0.76, "RPBE": 0.52, "ωB97M-V on a cluster": -0.97}], "agreement": {"margin": 0.03, "all methods but RPBE and ωB97M-V on a cluster": {"on_each_member's_sign": {"agree": 3, "disagree": 0}, "on_each_pair's_order": {"agree": 3, "disagree": 0}}, "all methods": {"on_each_member's_sign": {"agree": 0, "disagree": 3}, "on_each_pair's_order": {"agree": 1, "disagree": 0, "too_close_to_tell": 2}}, "HSE06-D3(BJ) against r²SCAN+rVV10": {"on_each_member's_sign": {"agree": 3, "disagree": 0}, "on_each_pair's_order": {"agree": 3, "disagree": 0}, "mean_difference": -0.14, "mean_absolute_difference_as_percent_of_the_mean_size": 17.6, "mean_absolute_difference_in_changes_between_members_as_percent_of_their_mean_size": 36.8}, "rev-vdW-DF2 against r²SCAN+rVV10": {"on_each_member's_sign": {"agree": 3, "disagree": 0}, "on_each_pair's_order": {"agree": 3, "disagree": 0}, "mean_difference": 0.05, "mean_absolute_difference_as_percent_of_the_mean_size": 6.3, "mean_absolute_difference_in_changes_between_members_as_percent_of_their_mean_size": 15.8}, "RPBE against r²SCAN+rVV10": {"on_each_member's_sign": {"agree": 0, "disagree": 3}, "on_each_pair's_order": {"agree": 2, "disagree": 0, "too_close_to_tell": 1}, "mean_difference": 1.29, "mean_absolute_difference_as_percent_of_the_mean_size": 161.9, "mean_absolute_difference_in_changes_between_members_as_percent_of_their_mean_size": 57.9}, "ωB97M-V on a cluster against r²SCAN+rVV10": {"on_each_member's_sign": {"agree": 3, "disagree": 0}, "on_each_pair's_order": {"agree": 2, "disagree": 0, "too_close_to_tell": 1}, "mean_difference": -0.117, "mean_absolute_difference_as_percent_of_the_mean_size": 14.6, "mean_absolute_difference_in_changes_between_members_as_percent_of_their_mean_size": 36.8}}}, {"quantity": "the reaction energy, in eV", "methods_and_checks": ["Plane-wave PAW DFT on slabs in VASP 6.6.1, with no zero-point terms. A learned potential proposed the structures, r²SCAN+rVV10 converged them, and any other method is a single point on those. This sort of step hasn't been checked against measurements. Where 17 of our saddles' energies from the gas were set against experiments, mostly for small molecules on silicon and metals, r²SCAN+rVV10 was off by 0.38 eV on average (70% of their mean size), and too low in 16. On the same structures the error was 0.30 eV (55%) in rev-vdW-DF2, 0.28 eV (51%) in RPBE. These checks, and any counts of repeated searches, are from calculations in our DFT code, another code. On our DFT code's structures for 81 cases, VASP's barriers and energies differed from that code's by a mean 0.016 eV in r²SCAN+rVV10 (1.4% of their mean size), by 0.009 eV or less in HSE06-D3(BJ) and RPBE (under 1%), and by 0.031 eV in rev-vdW-DF2 (3%). In the 38 quickest of 64 cases that were repeated whole, r²SCAN+rVV10's values differed by a median 0.013 eV (1%). But three of those searches ended with another path or site, and had values up to fourfold, or 1.5 eV, apart. RPBE has no dispersion term, so can put a state that dispersion binds, as it does a large adsorbed molecule, far too high. The methods' agreement is therefore also counted without it. A value “on a cluster” is a hybrid's on the slab, corrected to the named method on a cluster that is cut from it, and so isn't independent of that hybrid's."], "members": [{"member": "Cl", "note": "In RPBE another of its products lies lower.", "r²SCAN+rVV10": -1.09, "HSE06-D3(BJ)": -1.14, "rev-vdW-DF2": -1.07, "RPBE": -0.54}, {"member": "OEt", "r²SCAN+rVV10": -0.93, "HSE06-D3(BJ)": -0.98, "rev-vdW-DF2": -0.92, "RPBE": -0.76}, {"member": "OMe", "note": "Its own record lists a doubt.", "r²SCAN+rVV10": -1.23, "HSE06-D3(BJ)": -1.23, "rev-vdW-DF2": -1.2, "RPBE": -0.6}], "agreement": {"margin": 0.03, "all methods but RPBE": {"on_each_member's_sign": {"agree": 3, "disagree": 0}, "on_each_pair's_order": {"agree": 3, "disagree": 0}}, "all methods": {"on_each_member's_sign": {"agree": 3, "disagree": 0}, "on_each_pair's_order": {"agree": 1, "disagree": 2}}, "HSE06-D3(BJ) against r²SCAN+rVV10": {"on_each_member's_sign": {"agree": 3, "disagree": 0}, "on_each_pair's_order": {"agree": 3, "disagree": 0}, "mean_difference": -0.0333, "mean_absolute_difference_as_percent_of_the_mean_size": 3.1, "mean_absolute_difference_in_changes_between_members_as_percent_of_their_mean_size": 16.7}, "rev-vdW-DF2 against r²SCAN+rVV10": {"on_each_member's_sign": {"agree": 3, "disagree": 0}, "on_each_pair's_order": {"agree": 3, "disagree": 0}, "mean_difference": 0.02, "mean_absolute_difference_as_percent_of_the_mean_size": 1.8, "mean_absolute_difference_in_changes_between_members_as_percent_of_their_mean_size": 6.7}, "RPBE against r²SCAN+rVV10": {"on_each_member's_sign": {"agree": 3, "disagree": 0}, "on_each_pair's_order": {"agree": 1, "disagree": 2}, "mean_difference": 0.45, "mean_absolute_difference_as_percent_of_the_mean_size": 41.5, "mean_absolute_difference_in_changes_between_members_as_percent_of_their_mean_size": 153.3}}}]}